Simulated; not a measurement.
{"formula": "MgAuGe", "space_group": "F-43m", "property": "relaxed structure and formation energy", "method": {"name": "r²SCAN", "program": "our DFT code", "known_error": "On alloys and other crystals with few anions or none in our tests, it missed measured formation enthalpies by 0.05 eV per atom and volumes by 1.5% on average. Its competing phases and elements may have used any of our builds. Put on one zero, their energies agreed within 0.13 meV per atom in nine of ten, but about one magnetic run in fifty ended in another state."}, "notes": ["A learned potential took the relaxation's first steps, and DFT finished it. No distortion of lower symmetry was looked for, except any that an order of spins or orbitals brings, so the crystal may be unstable against one.", "The values with spin–orbit coupling rest on a further run, with no atom moved. All the others leave it out. In our tests on six compounds, our DFT code and VASP differed by 0.01 eV per atom on average in the coupling's effect on the formation energy.", "The hull is built from a list of measured and predicted phases of these elements, in the same method. Most of those were relaxed by a learned potential and then loosely by DFT, which in a few left the potential's cell as it was.", "In our tests the cohesive energies of 22 transition metals missed by 0.4 eV per atom on average, and a compound carries its elements' errors in proportion.", "The states at the Fermi level are averaged over about 0.1 eV.", "The formation energy is relative to hcp Mg, fcc Au and diamond Ge.", "Our list of phases has no other structure of this formula, so none was compared."], "structure": {"cell": {"a": 6.192}, "sites": [["Mg", "4a", 0, 0, 0], ["Au", "4c", 0.25, 0.25, 0.25], ["Ge", "4b", 0.5, 0.5, 0.5]], "relaxed_in": "r²SCAN", "before_relaxation": {"source": "a calculated one from the Alexandria database", "space_group": "F-43m", "cell": {"a": 6.27}, "sites": [["Mg", "4a", 0, 0, 0], ["Au", "4c", 0.25, 0.25, 0.25], ["Ge", "4b", 0.5, 0.5, 0.5]]}}, "values": {"formation_energy_eV_per_atom": -0.357, "energy_above_hull_meV_per_atom": 50, "cohesive_energy_eV_per_atom": 3.36, "band_gap_eV": 0.0, "states_at_fermi_level_per_eV_per_atom": 0.34, "unenhanced_sommerfeld_coefficient_mJ_per_K2_per_mol_of_atoms": 0.81, "density_g_per_cm3": 8.22, "volume_Å3_per_atom": 19.78, "magnetic_order": "none", "formation_energy_with_spin_orbit_eV_per_atom": -0.382, "band_gap_with_spin_orbit_eV": 0.0, "states_at_fermi_level_with_spin_orbit_per_eV_per_atom": 0.34, "dimensions_of_bonding": 3, "is_polar": false, "nearest_neighbours_Å": {"Au–Ge": 2.68, "Mg–Au": 2.68}, "neighbours": {"Mg": "4 Au at 2.68 Å and 6 Ge at 3.10 Å", "Au": "4 Mg at 2.68 Å and 4 Ge at 2.68 Å", "Ge": "4 Au at 2.68 Å and 6 Mg at 3.10 Å"}, "lowest_mixture_of_other_formulas": [{"formula": "MgAu", "space_group": "Pm-3m", "share_of_atoms": 0.667, "formation_energy_eV_per_atom": -0.61, "structure_is_from": "the Materials Project"}, {"formula": "Ge", "share_of_atoms": 0.333}], "energy_above_that_mixture_meV_per_atom": 50}, "notes_on_the_results": {"notes": ["The relaxed crystal is itself among the listed phases, one built by analogy with a form of MgAuSn.", "No lower state came from starting with parallel spins."]}, "run_times": {"relaxation_and_ground_state": ["The learned potential PET-MAD, first guess at the structure, which DFT may not use (3 atoms): 16 s on 4 vCPUs (AMD EPYC).", "Our DFT code, r²SCAN single point, 4 runs (3 atoms): from 5 s (8×8×8 k-mesh, light settings) to 6 s (8×8×8 k-mesh, spin-polarised, light settings) on 4 vCPUs (AMD EPYC), summing to 23 s.", "Our DFT code, r²SCAN relaxation, 2 runs (3 atoms, 4 steps): 7 s (9×9×9 k-mesh) and 13 s (15×15×15 k-mesh) on 4 vCPUs (AMD EPYC).", "Our DFT code, r²SCAN single point with band energies (3 atoms, 9×9×9 k-mesh, bands at 132 k-points): 7 s on 4 vCPUs (AMD EPYC).", "Our DFT code, r²SCAN single point with density of states (3 atoms, 13×13×13 k-mesh): 7 s on 4 vCPUs (AMD EPYC).", "Our DFT code, r²SCAN+SOC single point with density of states (3 atoms, 13×13×13 k-mesh): 11 s on 4 vCPUs (AMD EPYC).", "Together these used 5.6 vCPU-minutes."]}}